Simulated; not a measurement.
{"formula": "AcHI", "space_group": "R-3m", "property": "optical response and colour of a metal", "method": {"name": "r²SCAN+rVV10", "program": "dft", "known_error": "In our tests on 21 metals, its reflectance near 633 nm missed the measured one by 4 percentage points in the median, but by 19 to 28 in copper, TiN and AuAl₂, and in an earlier test by 38 in VN."}, "notes": ["The spectrum is that of independent particles, without local fields or spin–orbit coupling. The free electrons' damping isn't calculated, but taken as 0.1 eV. The transitions between bands are smeared by 0.1 eV, and their lifetimes, which would smooth peaks and dips, are left out.", "A reflectance is a flat surface's at normal incidence, and the colour is that of its mirror reflection in daylight. They and ε are means over polarisations. The film is free-standing and has that mean ε, and the sunlight is AM1.5G. The sphere is far smaller than the wavelength, and a value for a range is a mean over photon energy. The dip is the lowest clear local minimum from 390 to 750 nm, and its place is only rough.", "Local fields would change ε most for light polarised perpendicular to its layers."], "caution": "Some of these results are doubtful; see the notes after them.", "structure": {"cell": {"a": 4.358, "c": 32.766}, "sites": [["Ac", "6c", 0, 0, 0.1196], ["H", "6c", 0, 0, 0.1967], ["I", "6c", 0, 0, 0.3849]], "relaxed_in": "r²SCAN+rVV10", "starting_structure": "a calculated one from the Alexandria database"}, "values": {"unscreened_plasma_energy_of_free_electrons_eV": null, "polarisation_of_plasmon_and_onset": "none, as they are those of the mean ε", "lowest_plasmon_eV": null, "interband_onset_eV": 0.37, "reflectance_percent": {"450 nm": 10, "550 nm": 40, "633 nm": 40, "650 nm": 37}, "permittivity_at_633_nm": {"ε1": 7.7, "ε2": 12}, "dip_in_reflectance": {"wavelength_nm": 410, "reflectance_percent": 8}, "interband_ε2": {"0.5 eV": 4.1, "0.75 eV": 4.5, "1 eV": 3.8, "1.25 eV": 3.5, "1.5 eV": 5.0, "2 eV": 14, "3 eV": 1.4, "5 eV": 5.6}, "colour_CIELAB": {"L*": 68, "a*": -9, "b*": 38, "C*": 39}, "sunlight_absorbed_by_an_opaque_piece_percent": 71, "daylight_through_a_10_nm_film_percent": 51, "width_of_hyperbolic_range_eV": 0.0, "absorption_of_a_small_sphere_in_water_um2_per_um3": {"400 to 700 nm": 22, "700 to 1350 nm": 4.4}, "mean_interband_ε2_from_800_to_2500_nm": 4.2}, "ground_state": {"method": "r²SCAN+rVV10", "program": "dft", "energy_above_hull_meV_per_atom": 0, "magnetic_order": "none"}, "notes_on_the_results": {"notes": ["In this method it is a semimetal, whose few free carriers depend on how the Fermi level is smeared. Their plasma energy comes out about 1.2 eV (1.4 across c and 0.3 along c), which is too rough to count as a value, and the plasmon gets none either.", "Up to 8 eV, the mean ε₂ of the transitions between bands has local peaks of 4.8 at 0.7 eV, 13 at 2.0 eV and 7.0 at 7.6 eV. It first reaches 1 at 0.37 eV.", "At 633 nm, by axis, ε is 10 + 15i across c and 2.2 + 7.2i along c. Depending on the polarisation, it reflects 43% across c and 32% along c, a contrast of 12 points by the unrounded values.", "Between 0.5 and 5 eV, a small sphere of it in water absorbs with its most prominent peak at 2.46 eV, where its cross-section for each volume is 45 μm² per μm³ and ε is −1.8 + 3.5i for the polarisation that absorbs most. The sphere's plasmon needs ε₁ near −3.5 and a small ε₂.", "From 2.08 eV to 2.66 eV, ε₁ is negative for one polarisation and positive for another, and that is the widest of several such stretches. But to count as hyperbolic it has to be larger in size than ε₂ in both, and no such range is 0.05 eV wide. Within that stretch it comes nearest at 2.40 eV, where ε is −2.3 + 4.4i across c and 2.2 + 2.5i along c."]}, "run_times": {"this_property": ["r²SCAN+rVV10 single point with independent-particle optics (6 atoms, 432 k-points, 73 empty bands, k·p interpolation between the k-points): 47 min on 4 vCPUs (Intel Xeon)."]}}